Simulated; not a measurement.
{"formula": "RuSi4P4", "space_group": "P1", "property": "surface energy and band edges", "of": {"face": "(1 0 1)", "terminations": ["half a plane of Si, with P at 0.39 Å beneath it as cut", "half a plane of Si, with P at 0.60 Å beneath it as cut"]}, "method": {"name": "r²SCAN on a slab, with HSE06 for the band edges that are marked so", "program": "dft", "known_error": "We haven't tested such a face's values against measurement."}, "notes": ["The surface stress is rough: in our test on one face of a metal, it went from 0.8 to 1.9 N/m with the mesh and the thickness.", "The cut leaves half of one plane on each side, and a face that ends in a whole plane can have very different values.", "The cut breaks 10.0 Si–P (2.30 to 2.32 Å), 2.8 Ru–P (2.41 Å) and 1.4 Ru–Si (2.35 Å) bonds per nm², for the two new faces together.", "The slab's two sides differ, so its energy and stress are their means, and any pair of numbers is in the order of the terminations.", "The slab is bare and stoichiometric. A learned potential (PET-OMat) chose its cut and starting positions, from which r²SCAN relaxed it, with its middle held. A reconstruction may have been missed.", "The remaining notes are on the crystal's structure and ground state.", "The gap in r²SCAN is typically 20 to 30% too narrow, by our tests."], "caution": "Some of these results are doubtful; see the notes after them.", "values": {"mean_surface_energy_J_per_m2": 1.48, "ionisation_energy_eV": null, "electron_affinity_eV": null, "mean_tensile_surface_stress_averaged_over_directions_N_per_m": 1.6, "outer_atoms_move_out_from_slab_middle_A": [{"Si": -0.66}, {"Si": -0.53}]}, "structure": {"cell": {"a": 4.952, "b": 5.652, "c": 6.181, "alpha": 85.5, "beta": 68.24, "gamma": 70.65}, "sites": [["Ru", "1a", 0, 0, 0], ["Si", "1a", 0.2375, 0.3455, 0.4333], ["Si", "1a", 0.3599, 0.5967, 0.8812], ["Si", "1a", 0.6713, 0.777, 0.2267], ["Si", "1a", 0.845, 0.974, 0.6902], ["P", "1a", 0.1609, 0.0181, 0.3199], ["P", "1a", 0.3425, 0.2297, 0.7592], ["P", "1a", 0.6209, 0.4132, 0.1237], ["P", "1a", 0.7677, 0.6447, 0.5643]], "relaxed_in": "r²SCAN", "starting_structure": "a calculated one from the Materials Project", "slab": {"atoms": 90, "thickness_A": 21.5, "surface_cell": {"a": 5.65, "b": 12.65, "gamma": 100.5}}}, "ground_state": {"method": "r²SCAN", "program": "dft", "energy_above_hull_meV_per_atom": 0, "magnetic_order": "none"}, "notes_on_the_results": {"notes": ["Once relaxed, the slab seems to have an electric field inside, which tilts its levels from one face to the other. So its levels are unreliable, and aren't given as values.", "Relaxing forms new Si–Si bonds of 2.39 Å.", "It moves Si atoms by up to 1.5 Å, so the values are of a face that has rearranged, and may no longer end as it was cut.", "The slab has no gap, because its faces have states of their own or charge passes between them. Moments or a larger reconstruction could open a gap and lower the energy.", "Another cut of this face gives 1.55 J/m², as the mean of its two sides.", "Another cut of this face gives 1.47 J/m², as the mean of its two sides."]}, "run_times": {"this_property": ["The learned potential PET-OMat, first guess at the structure, which DFT may not use (9 atoms): 14 s on 4 vCPUs (AMD EPYC).", "The learned potential PET-OMat, screening and relaxations of candidate slabs, 6 runs (at most 128 atoms): from 60 s (1 face) to 5.1 min (16 faces) on 16 vCPUs (AMD EPYC), summing to 11 min.", "r²SCAN single point, 45 runs: from 7 s (18 atoms, 60 k-points) to 4.2 min (90 atoms, 50 k-points, cell with vacuum) on 16 vCPUs (AMD EPYC), summing to 61 min.", "r²SCAN single point, 10 runs: from 10 s (9 atoms, 108 k-points) to 19 s (18 atoms, 48 k-points) on 4 vCPUs (AMD EPYC), summing to 2.3 min.", "r²SCAN relaxation in a fixed cell, 9 runs (cell with vacuum): from 18 s (27 atoms, 9 k-points, 10 steps) to 3.2 min (90 atoms, 21 k-points, 9 steps) on 16 vCPUs (AMD EPYC), summing to 13 min.", "HSE06 single point with band energies (9 atoms, 75 k-points, bands at 9 k-points): 15 s on 16 vCPUs (AMD EPYC).", "r²SCAN single point with band energies, 2 runs (9 atoms, bands at 1 k-point): 7 s (60 k-points) and 8 s (75 k-points) on 4 vCPUs (AMD EPYC).", "r²SCAN single point with band energies (90 atoms, 50 k-points, bands at 22 k-points, cell with vacuum): 5.4 min on 16 vCPUs (AMD EPYC).", "HSE06 single point, 3 runs (cell with vacuum): from 9.2 min (27 atoms, 16 k-points) to 35 min (54 atoms, 8 k-points) on 16 vCPUs (AMD EPYC), summing to 70 min.", "Together these used 43 vCPU-hours.", "These runs were for 12 cuts of its faces together."]}}